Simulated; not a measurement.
{"formula": "C12H12N2O16Yb2", "space_group": "P-1", "property": "band gap and magnetic moments under pressure", "method": {"name": "r²SCAN+rVV10, from cells of slightly less and more volume with the shape and atoms relaxed, at 0 K", "program": "dft", "known_error": "In our tests of r²SCAN on nine mostly stiff crystals without moments, the gap's dE/d ln V was on average 1.0 eV from the measured one and its dE/dP 7 meV per GPa, though a soft crystal's error per GPa can be many times that, and those tests say nothing of a magnet's slopes."}, "notes": ["The slopes leave out spin–orbit coupling, which can change them.", "The remaining notes are on the crystal's structure and ground state.", "r²SCAN binds trivalent Yb too weakly, by about 0.6 eV for each Yb atom beyond its usual error, and divalent YbCl₂ by 0.4, in our tests against measurement. It also puts Yb's filled 4f levels too high, which narrows the gap of a compound of divalent Yb or closes it.", "Beside the open 4f shell of trivalent Ce, Eu or Yb, the gap in r²SCAN+rVV10 usually opens at the 4f levels, and was 4 to 8 times too narrow in our tests on five oxides.", "r²SCAN+rVV10 can choose the wrong magnetic order, or give one to a crystal that really has none."], "caution": "Some of these results are doubtful; see the notes after them.", "structure": {"cell": {"a": 6.568, "b": 7.71, "c": 9.059, "alpha": 95.75, "beta": 111.7, "gamma": 94.32}, "sites": [["N", "2i", 0.0673, 0.375, 0.4091], ["H", "2i", 0.0178, 0.8289, 0.7823], ["H", "2i", 0.0392, 0.7783, 0.4504], ["H", "2i", 0.063, 0.4357, 0.9044], ["H", "2i", 0.1047, 0.2387, 0.8846], ["H", "2i", 0.2423, 0.2923, 0.2705], ["H", "2i", 0.2491, 0.7394, 0.6285], ["Yb", "2i", 0.3794, 0.7653, 0.2155], ["C", "2i", 0.0983, 0.6787, 0.5287], ["C", "2i", 0.1277, 0.2351, 0.3193], ["C", "2i", 0.1638, 0.5387, 0.4341], ["C", "2i", 0.2401, 0.0994, 0.4229], ["C", "2i", 0.3888, 0.0364, 0.9839], ["C", "2i", 0.4167, 0.5298, 0.9245], ["O", "2i", -0.0003, 0.6835, 0.0988], ["O", "2i", 0.2498, 0.9546, 0.3517], ["O", "2i", 0.28, 0.9892, 0.0633], ["O", "2i", 0.3061, 0.5812, 0.3792], ["O", "2i", 0.2829, 0.6279, 0.9469], ["O", "2i", 0.3136, 0.1381, 0.5725], ["O", "2i", 0.3353, 0.1384, 0.8793], ["O", "2i", 0.4238, 0.4735, 0.7927]], "relaxed_in": "r²SCAN+rVV10", "starting_structure": "a measured one from the Crystallography Open Database"}, "values": {"gap_slope_with_pressure_meV_per_GPa": null, "gap_slope_with_log_volume_eV": null, "least_direct_gap_slope_with_log_volume_eV": null, "log_moment_slope_with_log_volume": null, "hydrostatic_bulk_modulus_GPa": 27.7}, "ground_state": {"method": "r²SCAN+rVV10", "program": "dft", "energy_above_hull_meV_per_atom": 118, "band_gap_eV": 0.88, "band_gap_with_spin_orbit_eV": 0.82, "magnetic_order": "antiferromagnetic", "kind_of_order_is_decided_in_this_method": false}, "notes_on_the_results": {"notes": ["With 2% less and more volume (steps of 0.02 in ln V), and the shape and atoms relaxed, in the same magnetic order, the pressure changes by +0.59 and −0.52 GPa, which is a bulk modulus of 27.7 GPa. Each 1% of volume changes a by 0.46%, b by 0.20% and c by 0.03%, and the angles too.", "The r²SCAN+rVV10 gap changes by +9 meV when squeezed and by −54 meV when stretched. Those make no single slope. The squeezed side alone gives a dE/d ln V of −0.43 eV and the stretched side −2.72, and neither counts as a result.", "The least direct gap changes by +9 meV when squeezed and by −60 meV when stretched. Those make no single slope. The squeezed side alone gives a dE/d ln V of −0.44 eV and the stretched side −3.02, and neither counts as a result.", "The moments are too weak for a slope, at 0.047 μB per atom. From the squeezed cell to the stretched one, the integral of the spin density's size is 0.047, 0.047 and 0.047 μB per atom.", "The remaining notes are on the crystal's structure and ground state.", "The magnetic order is undecided, since the lowest states are too close to rank with confidence."]}, "run_times": {"this_property": ["r²SCAN+rVV10 relaxation in a fixed cell, 9 runs (44 atoms, 96 k-points, spin-polarised): from 12 min (7 steps) to 38 min (15 steps) on 16 vCPUs (AMD EPYC), summing to 3.8 h.", "r²SCAN+rVV10 relaxation in a fixed cell, 2 runs (44 atoms, 96 k-points, spin-polarised): 18 min (5 steps) and 36 min (13 steps) on 32 vCPUs (AMD EPYC).", "r²SCAN+rVV10 relaxation in a fixed cell, with its SCF unconverged, 2 runs (44 atoms, 96 k-points, spin-polarised): 9.2 to 11 min each on 16 vCPUs (AMD EPYC).", "r²SCAN+rVV10 single point with band energies, 3 runs (44 atoms, 96 k-points, spin-polarised): from 66 s (bands at 52 k-points) to 1.7 min (bands at 50 k-points) on 16 vCPUs (AMD EPYC), summing to 4.3 min.", "Together these used 96 vCPU-hours."]}}